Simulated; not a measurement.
{"formula": "C7H11LaN10O6", "space_group": "I2_12_12_1", "property": "band gap", "method": {"name": "HSE06, without phonons or spin–orbit coupling, but for the values that name the coupling", "program": "dft", "known_error": "In our tests on crystals other than halides to which it gave 4 to 6 eV, HSE06 missed 14 measured band gaps by 0.4 eV on average, nearly always too narrow, and 28 edges of absorption by as much, either way."}, "notes": ["Coordinates of k are in the reciprocal axes of the conventional cell."], "structure": {"cell": {"a": 8.958, "b": 12.958, "c": 12.53}, "sites": [["La", "4c", 0, 0.25, 0.2146], ["C", "4a", 0.1553, 0, 0.25], ["C", "4a", 0.3205, 0, 0.25], ["C", "4b", 0.25, 0.2274, 0], ["C", "4b", 0.25, 0.3393, 0], ["C", "4b", 0.25, 0.5444, 0], ["C", "8d", 0.1632, 0.4889, 0.0713], ["O", "4b", 0.25, 0.843, 0], ["O", "4c", 0, 0.25, 0.4173], ["O", "8d", 0.0899, 0.0832, 0.2715], ["O", "8d", 0.2339, 0.2798, 0.7238], ["N", "8d", 0.0447, 0.45, 0.7406], ["N", "8d", 0.0952, 0.0837, 0.7341], ["N", "8d", 0.1628, 0.1691, 0.0613], ["N", "8d", 0.1633, 0.3856, 0.0725], ["N", "8d", 0.1977, 0.0719, 0.0365], ["H", "4b", 0.25, 0.6279, 0], ["H", "8d", 0.0797, 0.2212, 0.4614], ["H", "8d", 0.0914, 0.473, 0.3712], ["H", "8d", 0.2427, 0.1107, 0.5605], ["H", "8d", 0.1702, 0.2179, 0.7258], ["H", "8d", 0.171, 0.3418, 0.7313]], "relaxed_in": "r²SCAN+rVV10", "starting_structure": "a measured one from the Crystallography Open Database"}, "values": {"band_gap_eV": 4.7, "gap_type": "direct", "valence_top_at": "Γ", "conduction_bottom_at": "Γ", "least_direct_gap_eV": 4.7, "band_gap_with_spin_orbit_eV": 4.7}, "ground_state": {"method": "r²SCAN+rVV10", "program": "dft", "energy_above_hull_meV_per_atom": 209, "band_gap_eV": 3.86, "magnetic_order": "none"}, "notes_on_the_results": {"notes": ["The conduction bands are as low at a point near k = (0, 0, 0.47), to within 0.01 eV.", "Spin–orbit coupling doesn't change the gap in r²SCAN on this structure, and so is taken not to change HSE06's."]}, "run_times": {"this_property": ["HSE06 single point with band energies (70 atoms, 16 k-points, bands at 4 k-points): 60 s on 32 vCPUs (AMD EPYC).", "r²SCAN single point, 2 runs (70 atoms): 12 s (16 k-points) and 23 s (48 k-points) on 16 vCPUs (AMD EPYC).", "r²SCAN single point with band energies, 2 runs (70 atoms, 16 k-points): 25 s (bands at 12 k-points) and 41 s (bands at 37 k-points) on 16 vCPUs (AMD EPYC).", "r²SCAN+SOC single point with band energies (70 atoms, 16 k-points, with a search for the band edges over many further k-points): 3.3 min on 16 vCPUs (AMD EPYC).", "Together these used 1.9 vCPU-hours.", "Of these, the runs added for a study of the band edges with spin–orbit coupling (methods run: r²SCAN, r²SCAN+SOC) used 80 vCPU-minutes.", "A calculation may also rest on runs that weren't added for it."]}}